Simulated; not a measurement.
{"formula": "Sn3GeTe4", "space_group": "R3m", "property": "a calculation that gave no result", "of": {"calculation": "a search for hops in a learned potential", "settings": {"ion": "Te", "by": "vacancy"}}, "method": {"name": "a search for hops in a learned potential, for the crystal as relaxed in r²SCAN+rVV10", "program": "UPET 0.3.1, and the DFT code"}, "notes": ["The remaining notes are on the crystal's structure and ground state.", "The ground state's two gaps alone don't show whether spin–orbit coupling has inverted the bands.", "With spin–orbit coupling a gap in r²SCAN+rVV10 is usually too narrow, unless the bands are inverted, so it needn't be nearer the real one than the gap without."], "caution": "The crystal's structure or ground state is in some doubt; see the notes after the results.", "structure": {"cell": {"a": 8.819, "c": 11.111}, "sites": [["Sn", "9b", 0.1669, 0.8331, 0], ["Ge", "3a", 0, 0, 0.6442], ["Te", "3a", 0, 0, 0.1822], ["Te", "9b", 0.1613, 0.8387, 0.518]], "relaxed_in": "r²SCAN+rVV10", "starting_structure": "an ordered model of a disordered alloy, made by putting other elements into a structure from the Materials Project or the Crystallography Open Database and relaxing it with the learned potential PET-OMat"}, "ground_state": {"method": "r²SCAN+rVV10", "program": "dft", "energy_above_hull_meV_per_atom": 19, "magnetic_order": "none"}, "notes_on_the_results": {"notes": ["No barrier is given for Te by vacancies, since the search in the learned potential failed to reach the saddle of a hop that may decide the barrier, and a second search, in PET-OMat, gave no sound path either. So DFT had no sound path to calculate. The search ran in the learned potential PET-MAD, in a supercell of 64 atoms that repeats every 12.6 Å, with the crystal's lattice held. The vacancy and its saddles were then relaxed again in a cell of 256 atoms (21.7 Å), whose energies are given. The potential has no notion of charge. The vacancy is lowest at Te1. It is 0.02 eV higher at Te2. Energies are counted from the vacancy's lowest form. The vacancy's lowest hop is one from Te1 to Te1, of 6.30 Å along ⟨−1 1 1⟩, with its saddle at 2.18 eV (2.87 in the smaller cell). Of 9 candidate hops, 1 was followed to a saddle. As the potential relaxes them, without DFT, the hops that it followed to a saddle cross the crystal in all three directions at 2.18 eV, which fails a check and may be far off. That figure doesn't count as a value. Halfway along, and roughly relaxed by the potential in the smaller cell, 2 hops whose saddles weren't reached lie at 1.18 eV and 1.27 eV. The search broke down there, so that is no result. The search was then repeated with PET-OMat as the potential. As the potential relaxes them, without DFT, the hops that it followed to a saddle cross the crystal in all three directions at 1.78 eV, which fails a check and may be far off. That figure doesn't count as a value. Every barrier, place, length and energy here, but the perfect crystal's, comes from structures that the learned potential relaxed and DFT didn't. Fixed settings of the search for hops, unless a run says otherwise: BFGS relaxes the defect's forms to 0.015 eV/Å or for 150 steps, whichever comes first. A band starts with 5 to 9 images between its ends, and has springs of 1 eV/Å² and the improved tangent. FIRE moves it to 0.3 eV/Å or for 25 steps, and then, with its top image climbing and looser limits for the others, to 0.04 eV/Å or for 80 steps. A band that passes a resting place is split there. A top image that hasn't settled is then moved on its own, by BFGS. A hop is given up if its ends relax to other places, if over 0.12 eV/Å is left on its top image, or if an atom jumps over 2.2 Å between images. In a larger cell BFGS relaxes each form and saddle to 0.01 eV/Å or for 110 steps, with a saddle kept from moving along its band. Any band still running 120 minutes into the search is stopped, and so is any relaxation at 180 minutes. Within one search, any second potential only recalculates the energies, with no atom moved, and its figures aren't given here.", "The remaining notes are on the crystal's structure and ground state.", "In r²SCAN+rVV10, a gap as narrow as this crystal's is often half the real one, or less."]}, "run_times": {"this_calculation": ["The learned potential PET-MAD, relaxations and nudged elastic bands for a vacancy's hops (63 atoms, at least 1 path, minima and saddles relaxed again with 255 atoms): 18 min on 16 vCPUs (AMD EPYC).", "The learned potential PET-OMat, relaxations and nudged elastic bands for a vacancy's hops (63 atoms, at least 6 paths, minima and saddles relaxed again with 255 atoms): 13 min on 16 vCPUs (AMD EPYC).", "Together these used 8.2 vCPU-hours."]}}